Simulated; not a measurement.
{"formula": "K2CO3", "space_group": "P2_1/c", "property": "electronic permittivity and Born charges", "method": {"name": "HSE06 perturbation theory, with the ions held, on the structure from r²SCAN", "program": "dft", "known_error": "In our tests of HSE06 on 19 crystals without moments, the electronic permittivity was typically 2% from the measured one, and at worst 35% too low."}, "notes": ["The indices and the reflectance, at normal incidence, hold well below the gap and above the vibrations, and the polarisability is by Clausius and Mossotti's relation. A single permittivity is a mean over directions, and the single index and the reflectance follow from the mean electronic permittivity. The principal indices are listed lowest first, and the birefringence is their spread.", "Tensors have x along a and y in the plane of a and b, and a Born tensor is that of the atom at its site's listed position, with a row for each direction of the field. An element's sites are numbered in the structure's order.", "The structure's stability wasn't tested in HSE06.", "The remaining notes are on the crystal's structure and ground state.", "The gap in r²SCAN is typically 20 to 30% too narrow, by our tests."], "values": {"electronic_permittivity": 2.24, "refractive_index": 1.5, "principal_refractive_indices": [1.425, 1.524, 1.535], "birefringence": 0.111, "reflectance_below_the_gap": 0.039, "electronic_polarisability_Å3_per_formula_unit": 6.48, "electronic_permittivity_tensor": [[2.32, 0, -0.1], [0, 2.32, 0], [-0.1, 0, 2.07]], "born_charges_e": [{"site": "K1", "mean": 1.24, "tensor": [[1.26, 0.04, -0.02], [0.04, 1.25, 0.02], [-0.06, 0.02, 1.2]]}, {"site": "K2", "mean": 1.15, "tensor": [[1.17, 0, 0], [0.01, 1.16, -0.01], [0.02, -0.07, 1.12]]}, {"site": "C", "mean": 2.05, "tensor": [[2.7, 0.22, -0.88], [0.24, 2.75, 0.74], [-0.84, 0.63, 0.7]]}, {"site": "O1", "mean": -1.48, "tensor": [[-1.97, 0.44, 0.57], [0.43, -1.34, -0.33], [0.52, -0.27, -1.12]]}, {"site": "O2", "mean": -1.48, "tensor": [[-1.13, 0.03, 0.1], [0.06, -2.33, 0.43], [0.1, 0.34, -0.98]]}, {"site": "O3", "mean": -1.48, "tensor": [[-2.04, -0.6, 0.24], [-0.6, -1.49, -0.01], [0.26, 0.03, -0.91]]}]}, "measured": ["Measured: refractive index 1.531 (monoclinic, at 589 nm)."], "structure": {"cell": {"a": 5.636, "b": 9.784, "c": 6.839, "beta": 99.38}, "sites": [["K", "4e", 0.2362, 0.2358, 0.4698], ["K", "4e", 0.2595, 0.5824, 0.2955], ["C", "4e", 0.2524, 0.5829, 0.7483], ["O", "4e", 0.0854, 0.6377, 0.8307], ["O", "4e", 0.235, 0.0431, 0.1905], ["O", "4e", 0.4375, 0.6536, 0.7201]], "relaxed_in": "r²SCAN", "starting_structure": "a measured one from the Crystallography Open Database"}, "ground_state": {"method": "r²SCAN", "program": "dft", "energy_above_hull_meV_per_atom": 0, "magnetic_order": "none"}, "run_times": {"this_property": ["HSE06 single point (24 atoms, 8 k-points): 20 s on 16 vCPUs (Intel Xeon).", "HSE06 DFPT permittivity and Born charges with their ground state (24 atoms, 8 k-points, further k-points of its own for the field's response): 1.8 min on 16 vCPUs (Intel Xeon).", "Together these used 33 vCPU-minutes."]}}